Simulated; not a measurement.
{"defect": "In in place of Hf", "place": "2.2 Å into the amorphous HfO₂ from interface 1, amorphous In₂O₃ under amorphous HfO₂", "stack": "amorphous HfO₂ on amorphous In₂O₃", "series": ["In on the Hf site of amorphous HfO₂ in a stack of amorphous HfO₂ on amorphous In₂O₃, by its depth at interface 1, amorphous In₂O₃ under amorphous HfO₂"], "model": "The clean cell has 250 atoms and is 11.0 × 11.0 Å in the plane. It repeats 14 Å of amorphous In₂O₃ and 12 Å of amorphous HfO₂, with no vacuum. The periodic stack has 14 Å of amorphous In₂O₃ and 12 Å of amorphous HfO₂, with two abrupt interfaces and no hydrogen. Both glasses were melted and quenched together, with walls to keep their cations from mixing, on the learned potential NEP89, and then annealed on the learned potential PET-MAD, while a restraint kept the layers from polarising along the normal. This one was chosen from 8 that r²SCAN relaxed, by their energies, gaps, built-in fields and odd coordinations. r²SCAN aged it by keeping whichever of 420 local disturbances lowered it without ordering the glass further, and relaxed its atoms and its period at a fixed area. It is one model of many possible local structures.", "method": "Plane-wave PAW DFT in our DFT code, with waves that fade out about a cutoff of 510 eV and end at 561, the one k-point (¼, ¼, ¼) and 0.01 eV of Gaussian smearing. The meta-GGA r²SCAN and the screened hybrid HSE06 each relaxed all the atoms, at a fixed lattice. The learned potential PET-MAD, which knows no charge, relaxed 44 starts near this site and proposed 13 forms. Rough neutral single points, and then the relaxed states' orbitals, suggested which charges could be stable with the Fermi level between about -0.3 and 3.6 eV on HSE06's scale below. No charge past ±4 was tried, nor past ±2 in a cell that differs from the clean one only by an O atom or an added H. r²SCAN relaxed the likeliest forms, and some that were built by rule, with the charge +1, 0 or −1. In each charge that it held, it also relaxed any new form among the lowest two that another learned potential found from those forms and 32 or more distortions. That search had two rounds, whose starts and forms are counted together, repeats included. The second had more and other distortions, and handed up to twice as many forms to r²SCAN. HSE06 relaxed the lowest of them and further starts, with the charge +1, 0 or −1. Each charge's lowest state was then solved again, in every functional, with a free spin and a search for lower electronic states. A charge counts only if it stays at the defect. Its periodic images are removed by this study's own solution of Komsa and Pasquarello's model, with a Gaussian charge and a fitted dipole between layers of calculated permittivity, lined up at the far atoms. As a check, HSE06 relaxed each state again in a cell of twice the area, without that search. A layer's band edges are calculated apart, in the same functional on a k-mesh, and lined up by the potential at its inner atoms. They are the bulk material's, and lack a thin layer's confinement, though a monolayer's are those of the lone sheet. A crystal's have r²SCAN's shift from spin–orbit coupling, which nothing else has, and a glass's lie in the tails of its bands. No energy has vibrations or temperature.", "known_errors": "Against 10 measured levels of dangling bonds at Si and SiC under SiO₂, HSE06 was 0.58 eV off on average (28% of the gap). That failed our check, as it did no better between like cases than predicting no change. On Si its +1/0 levels were on average 0.31 eV too low (28%), and its 0/−1 levels 0.13 eV too high (12%). On SiC those of a C adatom over a second-layer C, which may not be the measured centre, were 2.01 eV too high (62%). Against 46 measured levels of main-group defects in bulk crystals, placed in the middle of such stacks' channels, HSE06 gave a value for 43, and was 0.13 eV off on average (7% of the gap). That missed our marks, but beat predicting no change between like cases. Against 24 measured levels of transition metals placed likewise, HSE06 was 0.18 eV off on average (13% of the gap). That passed our check. Against 9 measured levels in insulators, which are less surely assigned, HSE06 gave a value for 7, and was 0.54 eV off on average (8% of the insulator's calculated gap), mostly too low. That missed our marks, but beat predicting no change between like cases. Against 36 measured valence offsets at insulators, HSE06 was 0.73 eV off on average (36% of their size), mostly too low. That missed our marks, but beat predicting no change between like cases. HSE06's isotropic hyperfine couplings were a median of 22% from 9 measured ones. That missed our marks, but beat predicting no change between like cases. A 4×4 k-mesh moved r²SCAN's formation energies of seven defects by up to 0.03 eV (about 1%) in a stack on Si that is 12 Å wide, and a Si vacancy's by 0.18 eV (about 5%) in one of 11 Å. The search for forms had one round unless the method says two, and it can miss a lower one, above all in a glass. After one round, a harder search put some charge over 0.1 eV lower in r²SCAN in 18 of 70 random defects, by 0.55 eV on average (19% of those formation energies) and up to 1.3. After two, a third round did so in 8 of 50 others, by 0.47 eV on average (23% of those formation energies) and up to 1.0. A state with fewer than two unpaired electrons had our DFT code's light search for lower electronic states, and its standard one lowered none of 180 such states. In 139 defects, VASP's r²SCAN levels on the same structures differed by 0.02 eV on average (0.8% of the first layer's HSE06 gap).", "notes": ["In HSE06's charge +1 the stack's own anions have bonded to each other (O107–O197), which takes two holes. A level that makes such a bond may be the stack's own, and the search reaches it beside only some defects.", "The defect may have further levels in its own layer's wider gap, since a charge whose orbital lies in the bands of amorphous In₂O₃ can't be kept on it here."], "conventions": "Edges, levels and orbitals count from each functional's own valence edge of amorphous In₂O₃, where that layer comes nearest to the defect. A formation energy has the Fermi level there, and exchanges atoms with tetragonal In and hcp Hf. A solid element has its r²SCAN structure, a dense k-mesh, and no spin unless it's Cr, Mn, Fe, Co or Ni. A hybrid's energy for a metal is a doubtful zero, as the program often warned there of an unstable state, and its search lowered Co and Ni by 0.1 to 0.3 eV an atom. Atoms keep their numbers in the clean stack. The near atoms' places count from the defect's centre, with z across the layers. Each is at its periodic image nearest that, so a bond may cross the cell's edge. An IAO charge is an atom's charge in our DFT code's intrinsic atomic orbitals. A distortion includes any shift of whole layers against each other, which so small a cell can exaggerate.", "the_site_in_the_clean_stack_in_HSE06": {"atoms": [{"atom": "Hf141", "bonds_angstrom": ["O 1.954", "O 2.079", "O 2.090", "O 2.108", "O 2.133", "O 2.237"], "iao_charge": 1.52}]}, "band_edges_eV": {"HSE06": {"amorphous In₂O₃": {"valence": 0.0, "conduction": 2.04}, "amorphous HfO₂": {"valence": -0.28, "conduction": 5.27}}, "HISS": {"amorphous In₂O₃": {"valence": 0.0, "conduction": 2.96}, "amorphous HfO₂": {"valence": -0.31, "conduction": 6.05}}, "TASK": {"amorphous In₂O₃": {"valence": 0.0, "conduction": 2.02}, "amorphous HfO₂": {"valence": -0.29, "conduction": 5.03}}, "r²SCAN": {"amorphous In₂O₃": {"valence": 0.0, "conduction": 1.12}, "amorphous HfO₂": {"valence": -0.28, "conduction": 4.16}}}, "lowest held charges as the Fermi level rises through the gap of amorphous In₂O₃": {"HSE06": ["+1", "−1"], "HISS": ["+1", "−1"], "TASK": ["+1", "−1"], "r²SCAN": ["+1", "−1"]}, "charge_transition_levels": [{"charges": "+1/0", "eV": {"HSE06": 1.9, "HISS": 2.54, "TASK": 0.7, "r²SCAN": 0.78}, "against amorphous In₂O₃": {"in the gap": ["HSE06", "HISS", "TASK", "r²SCAN"]}, "in_HSE06": {"both_charges_can_be_the_lowest": false, "mass_weighted_distortion_angstrom_root_u": 10.4, "note": "The two charges differ in their bonds, so the distortion and any relaxation energy include that rebonding, which may have a barrier.", "note_on_the_distortion": "Its largest move is O61's, about 6 Å from the defect, and may be a rearrangement of the stack's own. The atoms within 5 Å of the defect give 5.5 Å√u.", "from the edges of amorphous In₂O₃, eV": {"over_valence": 1.9, "under_conduction": 0.14}, "from the edges of amorphous HfO₂, eV": {"over_valence": 2.18, "under_conduction": 3.37}, "eV in a cell of twice the area": 1.86}}, {"charges": "+1/−1", "eV": {"HSE06": 1.49, "HISS": 2.03, "TASK": 0.51, "r²SCAN": 0.59}, "against amorphous In₂O₃": {"in the gap": ["HSE06", "HISS", "TASK", "r²SCAN"]}, "in_HSE06": {"both_charges_can_be_the_lowest": true, "mass_weighted_distortion_angstrom_root_u": 12.5, "note": "The two charges differ in their bonds, so the distortion and any relaxation energy include that rebonding, which may have a barrier.", "from the edges of amorphous In₂O₃, eV": {"over_valence": 1.49, "under_conduction": 0.55}, "from the edges of amorphous HfO₂, eV": {"over_valence": 1.77, "under_conduction": 3.78}, "eV in a cell of twice the area": 1.47}}, {"charges": "0/−1", "eV": {"HSE06": 1.08, "HISS": 1.52, "TASK": 0.33, "r²SCAN": 0.39}, "against amorphous In₂O₃": {"in the gap": ["HSE06", "HISS", "TASK", "r²SCAN"]}, "in_HSE06": {"both_charges_can_be_the_lowest": false, "mass_weighted_distortion_angstrom_root_u": 8.6, "note": "The two charges differ in their bonds, so the distortion and any relaxation energy include that rebonding, which may have a barrier.", "from the edges of amorphous In₂O₃, eV": {"over_valence": 1.08, "under_conduction": 0.96}, "from the edges of amorphous HfO₂, eV": {"over_valence": 1.36, "under_conduction": 4.19}, "at the fixed atoms of charge 0": {"vertical_level_eV": 2.75, "relaxation_energy_eV": 1.67}, "eV in a cell of twice the area": 1.09}}], "U = E(q+1) + E(q−1) − 2E(q), in eV, by q": {"0": {"HSE06": -0.82, "HISS": -1.03, "TASK": -0.37, "r²SCAN": -0.39}}, "charge_states": [{"charge": "+1", "formation_energy_eV": {"HSE06": 5.52, "HISS": 5.12, "r²SCAN": 6.41}, "in_HSE06": {"net_spin_moment_mu_B": 0, "atoms": [{"atom": "In251", "bonds_angstrom": {"O183": 2.057, "O245": 2.122, "O250": 2.142, "O201": 2.156, "O197": 2.24, "O188": 2.363}, "iao_charge": 1.17}, {"atom": "In7", "bonds_angstrom": {"O115": 2.101, "O85": 2.102, "O84": 2.14, "O88": 2.159, "O121": 2.257}, "iao_charge": 1.25, "iao_charge_in_the_clean_stack": 1.23}, {"atom": "O61", "bonds_angstrom": {"In12": 2.028, "In5": 2.108, "In24": 2.116}, "bond_angles_degrees": [96.2, 126.2, 137.4], "iao_charge": -0.84, "iao_charge_in_the_clean_stack": -0.83}, {"atom": "In12", "bonds_angstrom": {"O61": 2.028, "O111": 2.044, "O130": 2.09, "O220": 2.101, "O87": 2.486}, "iao_charge": 1.24, "iao_charge_in_the_clean_stack": 1.23}, {"atom": "O107", "bonds_angstrom": {"O197": 1.455, "Hf139": 2.124, "In24": 2.167}, "bond_angles_degrees": [70.4, 107.4, 139.7], "iao_charge": -0.42, "iao_charge_in_the_clean_stack": -0.81}, {"atom": "In13", "bonds_angstrom": {"O185": 2.042, "O60": 2.042, "O56": 2.128, "O84": 2.142, "O174": 2.201}, "iao_charge": 1.18, "iao_charge_in_the_clean_stack": 1.19}, {"atom": "O90", "bonds_angstrom": {"In38": 2.102, "In1": 2.154, "Hf146": 2.24}, "bond_angles_degrees": [102.9, 104.4, 105.2], "iao_charge": -0.83, "iao_charge_in_the_clean_stack": -0.81}, {"atom": "O129", "bonds_angstrom": {"Hf169": 2.068, "Hf166": 2.1, "Hf147": 2.137}, "bond_angles_degrees": [105.9, 114.8, 132.5], "iao_charge": -0.76, "iao_charge_in_the_clean_stack": -0.78}], "new_bonds_angstrom": {"In13–O174": 2.2, "O107–O197": 1.46, "O183–In251": 2.06, "O188–In251": 2.36, "O197–In251": 2.24, "O201–In251": 2.16, "O245–In251": 2.12, "O250–In251": 2.14}, "broken_bonds_angstrom": {"In7–O61": 3.54, "In12–O107": 3.04, "In13–O90": 2.78, "O129–Hf131": 3.15, "Hf169–O183": 3.21}, "largest_move_of_a_host_atom_angstrom": {"within 5 Å": 0.76, "beyond": 1.01}, "included_correction_for_periodic_images_eV": -0.01, "near_atoms_angstrom": {"In251": [-0.04, 0.02, 0.03], "O183": [0.09, 1.69, 1.22], "O250": [-0.59, -0.85, -1.85], "O201": [2.09, -0.31, -0.06], "O245": [-1.5, -1.48, 0.37], "O197": [-0.95, 1.79, -0.99], "O188": [0.46, -1.19, 2.0], "Hf144": [2.16, -2.03, 1.02], "O107": [-1.11, 1.86, -2.43], "Hf150": [-0.95, -2.77, 1.73], "Hf166": [0.89, 3.29, 0.19], "Hf142": [-1.78, -2.53, -1.48], "O174": [1.68, 2.67, -1.67], "O129": [2.67, 2.28, 0.66], "Hf139": [-2.95, 1.3, -1.53], "Hf147": [3.21, 1.2, -1.11], "O59": [-1.38, 1.15, 3.21], "O102": [2.26, 0.1, -2.91], "Hf169": [2.95, 1.89, 2.67], "In24": [-0.08, 3.64, -3.11], "O130": [-1.51, -0.78, -4.64], "O87": [0.7, 0.65, -5.18], "O185": [4.04, 2.36, -3.1], "In12": [-1.73, 1.18, -5.33], "In13": [3.03, 4.08, -2.68], "O61": [-1.21, 3.07, -4.81], "O84": [1.73, 3.56, -4.31], "Hf146": [3.94, -4.08, -1.74], "O60": [2.07, -5.15, -2.3], "O220": [-3.74, 0.65, -5.06], "O56": [4.32, 4.83, -1.17], "In38": [-4.1, -4.57, -3.32], "O88": [2.44, 2.2, -6.63], "O111": [-1.23, 1.01, -7.3], "In5": [-1.61, 5.03, -5.48], "In1": [4.22, -3.81, -5.21], "O115": [2.23, -4.83, -5.69], "In7": [1.76, 4.23, -6.34], "O90": [4.86, -5.02, -3.55], "O121": [0.34, 4.08, -8.09], "O85": [3.1, 4.4, -7.96]}}, "change of HSE06's formation energy in a cell of twice the area, eV": -0.01, "higher_forms_without_the_electronic_search": {"HSE06": [{"eV_higher": 0.09, "net_spin_moment_mu_B": 0, "new_bonds_angstrom": {"In13–O174": 2.21, "In24–O197": 2.1, "O107–O250": 1.44, "O107–In251": 2.21, "Hf145–O197": 2.21, "Hf169–O218": 2.71, "O183–In251": 1.98, "O188–In251": 2.2, "O201–In251": 2.11, "O245–In251": 2.09}, "broken_bonds_angstrom": {"In5–O239": 2.64, "In7–O61": 3.79, "In12–O107": 3.72, "In13–O90": 2.84, "In24–O107": 3.26, "O129–Hf131": 3.25, "Hf166–O197": 3.16, "Hf169–O183": 3.63}}], "r²SCAN": [{"eV_higher": 0.12, "net_spin_moment_mu_B": 0, "new_bonds_angstrom": {"In13–O174": 2.26, "In24–O197": 2.11, "O107–O250": 1.49, "O107–In251": 2.23, "Hf145–O197": 2.2, "Hf169–O218": 2.67, "O183–In251": 1.99, "O188–In251": 2.21, "O201–In251": 2.12, "O245–In251": 2.11, "O250–In251": 2.4}, "broken_bonds_angstrom": {"In7–O61": 3.71, "In12–O107": 3.61, "In13–O90": 2.7, "In24–O107": 3.18, "O129–Hf131": 3.2, "Hf166–O197": 3.17, "Hf169–O183": 3.65}}, {"eV_higher": 0.26, "net_spin_moment_mu_B": 0, "new_bonds_angstrom": {"In13–O174": 2.25, "Hf139–O250": 2.56, "O183–O197": 1.52, "O183–In251": 2.12, "O188–In251": 2.29, "O197–In251": 2.29, "O201–In251": 2.08, "O245–In251": 2.11, "O250–In251": 2.09}, "broken_bonds_angstrom": {"O129–Hf131": 3.36, "Hf169–O183": 3.88}}, {"eV_higher": 0.31, "net_spin_moment_mu_B": 0, "new_bonds_angstrom": {"In13–O174": 2.34, "In24–O197": 2.18, "O107–O197": 1.48, "O183–In251": 2.01, "O188–In251": 2.25, "O201–In251": 2.17, "O245–In251": 2.15, "O250–In251": 2.08}, "broken_bonds_angstrom": {"In7–O61": 3.28, "In24–O107": 2.93, "O129–Hf131": 3.2, "Hf166–O197": 3.29, "Hf169–O183": 3.76}}]}}, {"charge": "0", "formation_energy_eV": {"HSE06": 7.42, "HISS": 7.67, "r²SCAN": 7.19}, "in_HSE06": {"net_spin_moment_mu_B": 1, "atoms": [{"atom": "In251", "bonds_angstrom": {"O183": 2.097, "O245": 2.113, "O250": 2.131, "O201": 2.134, "O197": 2.151, "O188": 2.396}, "iao_charge": 1.18}, {"atom": "O197", "bonds_angstrom": {"In251": 2.151, "Hf139": 2.17, "Hf166": 2.377}, "bond_angles_degrees": [96.2, 105.8, 157.6], "iao_charge": -0.58, "iao_charge_in_the_clean_stack": -0.74}, {"atom": "O183", "bonds_angstrom": {"Hf166": 2.082, "In251": 2.097, "Hf134": 2.159}, "bond_angles_degrees": [92.5, 107.7, 154.6], "iao_charge": -0.68, "iao_charge_in_the_clean_stack": -0.79}, {"atom": "In13", "bonds_angstrom": {"O60": 2.054, "O185": 2.057, "O84": 2.085, "O56": 2.116, "O174": 2.177}, "iao_charge": 1.18, "iao_charge_in_the_clean_stack": 1.19}, {"atom": "O90", "bonds_angstrom": {"In38": 2.099, "In1": 2.132, "Hf146": 2.227}, "bond_angles_degrees": [104.8, 105.4, 107.1], "iao_charge": -0.83, "iao_charge_in_the_clean_stack": -0.81}, {"atom": "O129", "bonds_angstrom": {"Hf169": 2.049, "Hf166": 2.122, "Hf147": 2.141}, "bond_angles_degrees": [105.1, 117.7, 132.8], "iao_charge": -0.76, "iao_charge_in_the_clean_stack": -0.78}, {"atom": "Hf131", "bonds_angstrom": {"O180": 2.005, "O218": 2.026, "O123": 2.056, "O177": 2.103, "O171": 2.229, "O56": 2.33}, "iao_charge": 1.59, "iao_charge_in_the_clean_stack": 1.6}, {"atom": "Hf169", "bonds_angstrom": {"O186": 1.971, "O212": 2.004, "O129": 2.049, "O93": 2.159, "O98": 2.302, "O124": 2.319}, "iao_charge": 1.53, "iao_charge_in_the_clean_stack": 1.53}], "new_bonds_angstrom": {"In13–O174": 2.18, "O183–In251": 2.1, "O188–In251": 2.4, "O197–In251": 2.15, "O201–In251": 2.13, "O245–In251": 2.11, "O250–In251": 2.13}, "broken_bonds_angstrom": {"In13–O90": 2.87, "O129–Hf131": 3.19, "Hf169–O183": 3.26}, "largest_move_of_a_host_atom_angstrom": {"within 5 Å": 0.58, "beyond": 0.51}, "hirshfeld_spins": {"O197": 0.58, "O183": 0.31}, "hyperfine_couplings_MHz": [{"atom": "O197", "isotope": "O-17", "isotropic": -50.8, "principal_values": [-252.5, 49.2, 50.9]}, {"atom": "In251", "isotope": "In-115", "isotropic": -199.2, "principal_values": [-208.6, -196.2, -193.0]}, {"atom": "O183", "isotope": "O-17", "isotropic": -43.5, "principal_values": [-155.7, 12.3, 12.9]}, {"atom": "O107", "isotope": "O-17", "isotropic": -20.3, "principal_values": [-46.7, -7.2, -6.9]}], "localised_orbitals": [{"eV": 2.53, "spin": "down", "filling": 0.0, "share_on_the_near_atoms": 0.82, "largest_shares": {"O197": 0.5, "O183": 0.27}}], "included_correction_for_periodic_images_eV": 0.0, "near_atoms_angstrom": {"In251": [0.0, 0.0, 0.0], "O183": [0.08, 1.67, 1.27], "O245": [-1.45, -1.49, 0.36], "O250": [-0.66, -0.75, -1.88], "O201": [2.11, -0.33, -0.05], "O197": [-0.82, 1.85, -0.73], "O188": [0.49, -1.2, 2.02], "Hf144": [2.18, -2.05, 1.01], "Hf166": [0.87, 3.25, 0.17], "Hf150": [-0.92, -2.79, 1.72], "Hf142": [-1.77, -2.51, -1.5], "Hf139": [-2.71, 1.33, -1.66], "O174": [1.71, 2.62, -1.64], "O129": [2.66, 2.23, 0.69], "Hf147": [3.25, 1.2, -1.09], "O102": [2.28, 0.04, -2.89], "O59": [-1.34, 1.18, 3.27], "O186": [1.84, 0.56, 3.54], "Hf134": [-0.65, 2.98, 2.82], "Hf169": [3.01, 1.89, 2.68], "O98": [1.34, 3.46, 2.54], "O93": [4.63, 0.74, 1.83], "O177": [2.02, 4.98, 0.28], "O185": [4.06, 2.31, -3.04], "In13": [3.04, 4.05, -2.61], "O84": [1.79, 3.54, -4.21], "Hf146": [3.97, -4.07, -1.75], "O60": [2.1, -5.15, -2.29], "O124": [4.27, 0.8, 4.3], "O212": [3.36, 3.27, 4.09], "O180": [4.77, -4.25, 0.28], "O123": [2.89, -5.17, 2.73], "O218": [5.17, 3.63, 1.73], "Hf131": [3.95, 5.12, 1.11], "O56": [4.36, 4.84, -1.16], "In38": [-4.03, -4.6, -3.36], "In1": [4.2, -3.85, -5.19], "O171": [5.32, -5.03, 2.65], "O90": [4.92, -5.0, -3.54]}}, "change of HSE06's formation energy in a cell of twice the area, eV": -0.06, "higher_forms_without_the_electronic_search": {"HSE06": [{"eV_higher": 0.16, "net_spin_moment_mu_B": 1, "new_bonds_angstrom": {"In13–O174": 2.18, "O183–In251": 2.17, "O188–In251": 2.43, "O197–In251": 2.08, "O201–In251": 2.17, "O245–In251": 2.12, "O250–In251": 2.14}, "broken_bonds_angstrom": {"In13–O90": 2.95, "O129–Hf131": 3.31}}], "r²SCAN": [{"eV_higher": 0.14, "net_spin_moment_mu_B": 1, "new_bonds_angstrom": {"In13–O174": 2.24, "O183–In251": 2.15, "O188–In251": 2.38, "O197–In251": 2.1, "O201–In251": 2.18, "O245–In251": 2.14, "O250–In251": 2.16}, "broken_bonds_angstrom": {"In13–O90": 2.76, "O129–Hf131": 3.22}}, {"eV_higher": 0.22, "net_spin_moment_mu_B": 1, "new_bonds_angstrom": {"In13–O174": 2.27, "O183–In251": 2.15, "O188–In251": 2.25, "O197–In251": 2.05, "O201–In251": 2.22, "O245–In251": 2.16, "O250–In251": 2.28}, "broken_bonds_angstrom": {"In13–O90": 2.67}}]}}, {"charge": "−1", "formation_energy_eV": {"HSE06": 8.5, "HISS": 9.18, "r²SCAN": 7.58}, "in_HSE06": {"net_spin_moment_mu_B": 0, "atoms": [{"atom": "In251", "bonds_angstrom": {"O197": 2.063, "O245": 2.146, "O183": 2.17, "O201": 2.193, "O250": 2.194, "O188": 2.348}, "iao_charge": 1.15}, {"atom": "In13", "bonds_angstrom": {"O60": 2.057, "O185": 2.065, "O84": 2.079, "O56": 2.101, "O174": 2.199}, "iao_charge": 1.18, "iao_charge_in_the_clean_stack": 1.19}, {"atom": "O90", "bonds_angstrom": {"In38": 2.098, "In1": 2.124, "Hf146": 2.236}, "bond_angles_degrees": [104.8, 105.6, 107.8], "iao_charge": -0.83, "iao_charge_in_the_clean_stack": -0.81}], "new_bonds_angstrom": {"In13–O174": 2.2, "O183–In251": 2.17, "O188–In251": 2.35, "O197–In251": 2.06, "O201–In251": 2.19, "O245–In251": 2.15, "O250–In251": 2.19}, "broken_bonds_angstrom": {"In13–O90": 2.89}, "largest_move_of_a_host_atom_angstrom": {"within 5 Å": 0.24, "beyond": 0.52}, "included_correction_for_periodic_images_eV": 0.05, "near_atoms_angstrom": {"In251": [-0.02, 0.14, 0.12], "O250": [-0.61, -0.68, -1.82], "O245": [-1.47, -1.42, 0.38], "O197": [-0.9, 1.87, -0.57], "O201": [2.15, -0.21, 0.02], "O183": [0.6, 1.66, 1.54], "O188": [0.48, -1.18, 2.01], "Hf144": [2.19, -2.0, 0.99], "Hf139": [-2.6, 1.37, -1.57], "Hf142": [-1.8, -2.39, -1.5], "Hf150": [-0.95, -2.76, 1.69], "Hf166": [0.83, 3.29, 0.17], "O174": [1.62, 2.64, -1.67], "O59": [-1.36, 1.15, 3.14], "Hf147": [3.26, 1.25, -1.13], "O102": [2.29, 0.05, -2.89], "O129": [2.79, 2.57, 0.58], "O185": [4.03, 2.32, -3.01], "In13": [3.01, 4.07, -2.61], "O84": [1.81, 3.54, -4.22], "Hf146": [3.96, -4.05, -1.75], "O60": [2.08, -5.12, -2.3], "O56": [4.35, 4.84, -1.18], "In38": [-4.03, -4.59, -3.35], "In1": [4.2, -3.85, -5.19], "O90": [4.92, -4.98, -3.54]}}, "change of HSE06's formation energy in a cell of twice the area, eV": -0.05, "higher_forms_without_the_electronic_search": {"r²SCAN": [{"eV_higher": 0.77, "net_spin_moment_mu_B": 0, "new_bonds_angstrom": {"In13–O174": 2.22, "Hf139–O250": 2.49, "Hf144–O203": 2.24, "Hf144–O235": 2.15, "O183–In251": 2.2, "O188–In251": 2.16, "O197–In251": 2.1, "O201–In251": 2.16, "O245–In251": 2.16, "O250–In251": 2.29}, "broken_bonds_angstrom": {"In13–O90": 2.82, "Hf144–O188": 3.59, "Hf144–O206": 3.24}}, {"eV_higher": 1.23, "net_spin_moment_mu_B": 0, "new_bonds_angstrom": {"In13–O174": 2.26, "In29–O116": 2.43, "O123–Hf144": 2.1, "Hf139–O250": 2.39, "Hf144–O177": 2.45, "Hf144–O180": 2.12, "Hf169–O201": 2.61, "O183–In251": 2.37, "O188–In251": 2.15, "O197–In251": 2.07, "O201–In251": 2.12, "O245–In251": 2.33, "O250–In251": 2.32}, "broken_bonds_angstrom": {"O98–Hf169": 3.16, "O129–Hf147": 2.92, "Hf144–O188": 3.48, "Hf144–O201": 3.92}}]}}], "to_add_to_HSE06's_formation_energies_eV": {"with In from amorphous In₂O₃ that is in equilibrium with the element O": 3.71, "with Hf from amorphous HfO₂ that is in equilibrium with the element O": -10.39}, "agreement_of_the_functionals": {"formation_energies_of_one_sign": "3 of 3"}, "levels_in_a_second_code_eV": {"about": "Single points in VASP 6.6.1, at 600 eV in r²SCAN and 450 eV in HSE06, on the same structures, in the lowest of the spins tried and with no test of where the charge lies, with the same correction, and lined up with our DFT code's band edges by the middle of the clean cell's gap.", "r²SCAN": {"+1/0": 0.74, "+1/−1": 0.55, "0/−1": 0.36}}, "run_times": ["r²SCAN relaxation in our DFT code, 16 runs (250 atoms): 114 to 887 s each on 16 vCPUs (AMD EPYC, Intel Xeon).", "search of the defect's forms with the learned potential PET-MAD, 2 runs (250 atoms): 297 to 329 s each on 16 vCPUs (AMD EPYC, Intel Xeon).", "r²SCAN single point with a search for lower states in our DFT code, 4 runs (250 atoms): 163 to 701 s each on 32 vCPUs (AMD EPYC, Intel Xeon).", "r²SCAN rough single points on the proposed forms in our DFT code, 4 runs (250 atoms): 104 to 415 s each on 16 vCPUs (AMD EPYC, AMD EPYC 9755, Intel Xeon).", "relaxations with a learned potential, and not DFT, 6 runs (250 atoms): 8 to 17 s each on one shared H100.", "HSE06 relaxation in our DFT code (250 atoms): 29 s on one H200.", "HSE06 single point with a search for lower states in our DFT code (250 atoms): 55 s on one H200.", "HSE06 relaxation in our DFT code, 5 runs (250 atoms): 682 to 1,926 s each on 32 vCPUs (AMD EPYC, AMD EPYC 9755, Intel Xeon).", "HSE06 single point with a search for lower states in our DFT code, 3 runs (250 atoms): 1,362 to 4,644 s each on 32 vCPUs (AMD EPYC, Intel Xeon).", "HISS single point with a search for lower states in our DFT code, 3 runs (250 atoms): 77 to 88 s each on one H100.", "HISS single point with a search for lower states in our DFT code (250 atoms): 83 s on one H200.", "TASK single point with a search for lower states in our DFT code, 3 runs (250 atoms): 17 to 19 s each on one H100.", "TASK single point with a search for lower states in our DFT code (250 atoms): 154 s on 32 vCPUs (AMD EPYC).", "HSE06 single point with a search for lower states in our DFT code (250 atoms): 76 s on one H100.", "r²SCAN relaxation in our DFT code (250 atoms): 21 s on one H100.", "HSE06 relaxation in our DFT code (500 atoms): 877 s on 60 vCPUs (Intel Xeon).", "HSE06 relaxation in our DFT code, 3 runs (500 atoms): 83 to 186 s each on one H100."]}